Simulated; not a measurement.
{"formula": "MgZnSe2", "space_group": "R3m", "property": "spin–orbit splittings at the band edges", "method": {"name": "r²SCAN with spin–orbit coupling", "program": "dft", "known_error": "In our tests on 11 semiconductors with no atom heavier than tellurium, r²SCAN's split-off energies were typically 5% under the measured ones (in Carrier and Wei, arXiv:cond-mat/0403409), while its gaps are usually too narrow, and its spin splittings have had only one test against measurement (Sakano et al., arXiv:1205.3005)."}, "notes": ["The bands, and so the gap, were made self-consistent with spin–orbit coupling, with no atom moved.", "The remaining notes are on the crystal's structure and ground state.", "The gap in r²SCAN+rVV10 is typically 20 to 30% too narrow, by our tests."], "caution": "The crystal's structure or ground state is in some doubt; see the notes after the results.", "values": {"r²SCAN_gap_without_the_coupling_eV": 2.27, "r²SCAN_gap_with_the_coupling_eV": 2.15, "valence_top_at": "Γ", "conduction_bottom_at": "Γ", "valence_split_off_energy_eV": 0.37, "valence_spin_splitting_meV": 0, "valence_spin_splitting_coefficient_α_eV_Å": "under 0.05", "conduction_spin_splitting_meV": 0, "conduction_spin_splitting_coefficient_α_eV_Å": "under 0.05"}, "structure": {"cell": {"a": 4.084, "c": 20.106}, "sites": [["Mg", "3a", 0, 0, 0], ["Zn", "3a", 0, 0, 0.5001], ["Se", "3a", 0, 0, 0.1279], ["Se", "3a", 0, 0, 0.6216]], "relaxed_in": "r²SCAN+rVV10", "starting_structure": "a calculated one from the Alexandria database"}, "ground_state": {"method": "r²SCAN+rVV10", "program": "dft", "energy_above_hull_meV_per_atom": 32, "magnetic_order": "none"}, "notes_on_the_results": {"notes": ["Without the coupling, the valence edge at Γ has three levels within 57 meV. With it, the second pair of levels there lies 36 meV lower than the first, and the third 387 meV lower. That fits one threefold level which the crystal field has split, with a split-off energy of 365 meV, though the levels' orbitals weren't examined.", "Without the coupling, the conduction edge isn't a threefold level that lies clear of the other bands, so it gets no split-off energy.", "Spins at the valence edge: the band's two branches lie within 1 meV of each other. Near Γ they have no splitting that is linear in k, or one with a coefficient under 0.05 eV Å.", "Spins at the conduction edge: the band's two branches lie within 1 meV of each other. Near Γ they have no splitting that is linear in k, or one with a coefficient under 0.05 eV Å.", "The remaining notes are on the crystal's structure and ground state.", "Another structure of this formula, one from Alexandria in space group Pna2_1, lies 8 meV per atom below the crystal."]}, "run_times": {"this_property": ["r²SCAN single point, 2 runs (4 atoms): 5 s (108 k-points) and 8 s (500 k-points) on 4 vCPUs (AMD EPYC).", "r²SCAN single point with band energies, 2 runs (4 atoms, 108 k-points): 4 s (bands at 3 k-points) and 6 s (bands at 68 k-points) on 4 vCPUs (AMD EPYC).", "r²SCAN+SOC single point with band energies (4 atoms, 108 k-points, with a search for the band edges over many further k-points): 8 s on 16 vCPUs (AMD EPYC).", "Together these used 3.7 vCPU-minutes."]}}